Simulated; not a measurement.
{"formula": "Sr3AlN3", "space_group": "P2_1/c", "property": "band gap under pressure", "method": {"name": "r²SCAN, from cells of slightly less and more volume with the shape and atoms relaxed, at 0 K", "program": "dft", "known_error": "In our tests of r²SCAN on nine mostly stiff crystals without moments, the gap's dE/d ln V was on average 1.0 eV from the measured one and its dE/dP 7 meV per GPa, though a soft crystal's error per GPa can be many times that."}, "notes": ["The remaining notes are on the crystal's structure and ground state.", "The gap in r²SCAN is typically 20 to 30% too narrow, by our tests."], "caution": "The crystal's structure or ground state is in some doubt; see the notes after the results.", "structure": {"cell": {"a": 7.284, "b": 6.427, "c": 10.209, "beta": 94.16}, "sites": [["Sr", "4e", 0.0583, 0.141, 0.1512], ["Sr", "4e", 0.3567, 0.7028, 0.7998], ["Sr", "4e", 0.362, 0.1996, 0.9299], ["Al", "4e", 0.1551, 0.5854, 0.0605], ["N", "4e", 0.1, 0.0426, 0.3908], ["N", "4e", 0.2505, 0.6384, 0.5333], ["N", "4e", 0.3224, 0.0661, 0.6784]], "relaxed_in": "r²SCAN", "starting_structure": "a guess, made by putting other elements into another crystal's structure, and relaxing or resizing it with learned potentials"}, "values": {"gap_slope_with_pressure_meV_per_GPa": 69.9, "gap_slope_with_log_volume_eV": -5.98, "least_direct_gap_slope_with_log_volume_eV": -6.43, "hydrostatic_bulk_modulus_GPa": 85.4}, "ground_state": {"method": "r²SCAN", "program": "dft", "energy_above_hull_meV_per_atom": 14, "band_gap_eV": 2.34, "magnetic_order": "none"}, "notes_on_the_results": {"notes": ["With 2% less and more volume (steps of 0.02 in ln V), and the shape and atoms relaxed, the pressure changes by +1.79 and −1.63 GPa, which is a bulk modulus of 85.4 GPa. Each 1% of volume changes a by 0.34%, b by 0.39% and c by 0.28%, and the angles too.", "The r²SCAN gap changes by +118 meV when squeezed and by −121 meV when stretched, so dE/d ln V is −5.98 eV and dE/dP is 69.9 meV per GPa.", "The least direct gap changes by +127 meV when squeezed and by −131 meV when stretched, so its dE/d ln V is −6.43 eV and its dE/dP is 75.3 meV per GPa.", "The remaining notes are on the crystal's structure and ground state.", "Learned potentials relaxed some other structures of this formula and put them higher, and DFT didn't calculate them, so one may still be lower."]}, "run_times": {"this_property": ["r²SCAN relaxation in a fixed cell, 7 runs (28 atoms, 80 k-points): from 21 s (3 steps) to 33 s (4 steps) on 16 vCPUs (AMD EPYC), summing to 3.1 min.", "r²SCAN single point with band energies, 3 runs (28 atoms): from 11 s (24 k-points, bands at 37 k-points) to 14 s (18 k-points, bands at 39 k-points) on 16 vCPUs (AMD EPYC), summing to 36 s.", "Together these used 60 vCPU-minutes."]}}